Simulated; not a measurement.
{"formula": "La2Rh2Al3", "space_group": "C2/m", "property": "electric field gradients and quadrupole couplings", "method": {"name": "r²SCAN", "program": "dft", "known_error": "In our tests on 74 crystals, 83 quadrupole couplings of various elements lay typically 10% from the measured ones, and within 25% four times in five, though small ones can be far off."}, "notes": ["The gradients are for atoms at rest. Vzz is the tensor's principal value of largest size. A coupling is the size of eQVzz/h, for the isotope's tabulated quadrupole moment Q (Stone, IAEA, INDC(NDS)-0833, 2021). A site's number counts its element's sites in the structure's order."], "caution": "Some of these results are doubtful; see the notes after them.", "values": {"sites": {"La": {"Vzz_1e21_V_per_m2": -14.9, "asymmetry": 0.66, "isotope": "139La", "quadrupole_coupling_size_MHz": 74.1, "highest_NQR_line_MHz": 15.2}, "Rh": {"Vzz_1e21_V_per_m2": 12.0, "asymmetry": 0.32}, "Al1": {"Vzz_1e21_V_per_m2": -2.93, "asymmetry": 0.97, "isotope": "27Al", "quadrupole_coupling_size_MHz": 10.4, "highest_NQR_line_MHz": 2.76}, "Al2": {"Vzz_1e21_V_per_m2": 2.39, "asymmetry": 0.34, "Vzz_axis": "at 74° to its shortest bond (to Rh)", "isotope": "27Al", "quadrupole_coupling_size_MHz": 8.48, "highest_NQR_line_MHz": 2.49}}}, "structure": {"cell": {"a": 10.689, "b": 4.193, "c": 7.395, "beta": 118}, "sites": [["La", "4i", 0.3607, 0, 0.2331], ["Rh", "4i", 0.3748, 0, 0.7861], ["Al", "2a", 0, 0, 0], ["Al", "4i", 0.1518, 0, 0.4348]], "relaxed_in": "r²SCAN", "starting_structure": "a calculated one from the Alexandria database"}, "ground_state": {"method": "r²SCAN", "program": "dft", "energy_above_hull_meV_per_atom": 25, "magnetic_order": "none"}, "notes_on_the_results": {"notes": ["By Löwdin's projections, Al1's p orbital along the axis of Vzz holds 0.85 electrons, and the two across it 0.72 each on average; Al2's p orbital along the axis of Vzz holds 0.68 electrons, and the two across it 0.74 each on average. These counts move charge from anions to cations, so they compare only between sites with like neighbours, and to about 0.03 electron. In our tests an imbalance of under 0.2 electron followed the gradient poorly.", "At La and Rh, a coarser mesh of k-points may change the gradient by up to a quarter, or by 0.04 × 10²¹ V/m² where it is small.", "Where the asymmetry is near 1, Vzz's sign and axis say little."]}, "run_times": {"this_property": ["r²SCAN single point with electric field gradients, 2 runs (7 atoms): 12 s (1,323 k-points) and 24 s (2,673 k-points) on 16 vCPUs (AMD EPYC).", "r²SCAN single point (7 atoms, 672 k-points): 11 s on 16 vCPUs (AMD EPYC).", "Together these used 13 vCPU-minutes."]}}